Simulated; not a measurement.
{"formula": "CaGa2Se4", "space_group": "I422", "property": "relaxed structure and formation energy", "method": {"name": "r²SCAN+rVV10", "program": "dft"}, "notes": ["A learned potential took the relaxation's first steps, and DFT finished it. No distortion of lower symmetry was looked for, except any that an order of spins or orbitals brings, so the crystal may be unstable against one.", "The hull is built from a list of measured and predicted phases of these elements, in the same method. Most of those were relaxed by a learned potential and then loosely by DFT, which in a few left the potential's cell as it was.", "The formation energy is relative to fcc Ca, α-Ga and trigonal Se.", "The gap in r²SCAN+rVV10 is typically 20 to 30% too narrow, by our tests."], "structure": {"cell": {"a": 7.487, "c": 6.196}, "sites": [["Ca", "2a", 0, 0, 0], ["Ga", "4c", 0, 0.5, 0], ["Se", "8j", 0.1749, 0.6749, 0.25]], "relaxed_in": "r²SCAN+rVV10", "before_relaxation": {"source": "a calculated one from the Alexandria database", "space_group": "I422", "cell": {"a": 7.601, "c": 6.272}, "sites": [["Ca", "2a", 0, 0, 0], ["Ga", "4c", 0, 0.5, 0], ["Se", "8j", 0.1749, 0.6749, 0.25]]}}, "values": {"formation_energy_eV_per_atom": -1.138, "energy_above_hull_meV_per_atom": 34, "cohesive_energy_eV_per_atom": 3.86, "band_gap_eV": 2.05, "gap_is_direct": false, "least_direct_gap_eV": 2.21, "density_g_per_cm3": 4.74, "volume_Å3_per_atom": 24.81, "magnetic_order": "none", "dimensions_of_bonding": 3, "is_polar": false, "nearest_neighbours_Å": {"Ga–Se": 2.41, "Ca–Se": 3.17}, "neighbours": {"Ca": "8 Se at 3.17 Å", "Ga": "4 Se at 2.41 Å [GaSe₄ tetrahedron, angles 100 to 114°]", "Se": "2 Ga at 2.41 Å (80° apart) and 2 Ca at 3.17 Å"}, "shortest_distances_of_other_pairs_Å": {"Ga–Ga": 3.1, "Ca–Ga": 3.74}, "lowest_mixture_of_other_formulas": [{"formula": "Ga2Se3", "space_group": "Cc", "share_of_atoms": 0.714, "formation_energy_eV_per_atom": -0.694, "structure_is_from": "the Materials Project"}, {"formula": "CaSe", "space_group": "Fm-3m", "share_of_atoms": 0.286, "formation_energy_eV_per_atom": -2.337, "structure_is_from": "the Materials Project"}], "energy_above_that_mixture_meV_per_atom": 25}, "measured": ["Measured on CaGa2Se4 (BaIn2Se4 type, Fddd): density 4.68 g/cm³ (directly measured density).", "Measured on CaGa2Se4 (Fddd): volume 25.00 Å³/atom (diffraction)."], "notes_on_the_results": {"notes": ["Through its 8 Se, Ca shares edges with 4 Ga, and corners with 8 Ca and 8 Ga. Through its 4 Se, Ga shares edges with 2 Ca and 2 Ga, and corners with 4 Ca.", "The crystal lies 34 meV per atom above another structure of this formula, a measured one (COD 1537523) in space group Fddd. That structure has a formation energy of −1.172 eV per atom and 25.0 Å³ per atom, and is listed with 56 atoms in its primitive cell. On its own mesh of k-points, that structure's gap is 2.4 eV in r²SCAN+rVV10.", "No moments survive from a start with parallel spins.", "The band gap is indirect, from a point near k = (0.24, 0.24, 0) to the zone-boundary point k = (1, 0, 0). The least direct gap lies at the zone-boundary point k = (1, 0, 0). Here k is in the reciprocal axes of the conventional cell."], "on_the_method": {"known_error": "On compounds with a large volume per atom in our tests, it missed measured formation enthalpies by 0.06 eV per atom and volumes by 1.7% on average. Its competing phases and elements may have used any of our builds. Put on one zero, their energies agreed within 0.13 meV per atom in nine of ten, but about one magnetic run in fifty ended in another state."}}, "run_times": {"relaxation_and_ground_state": ["The learned potential PET-MAD, first guess at the structure, which DFT may not use (7 atoms): 12 s on 4 vCPUs (AMD EPYC).", "r²SCAN+rVV10 single point, 2 runs (7 atoms): 9 s (45 k-points, spin-polarised) and 11 s (6×6×6 k-mesh) on 4 vCPUs (AMD EPYC).", "r²SCAN+rVV10 relaxation (7 atoms, 45 k-points, 5 steps): 11 s on 4 vCPUs (AMD EPYC).", "r²SCAN+rVV10 single point with band energies, 3 runs (7 atoms, 45 k-points): from 10 s (bands at 17 k-points) to 15 s (bands at 61 k-points) on 4 vCPUs (AMD EPYC), summing to 36 s.", "Together these used 5.3 vCPU-minutes."]}}